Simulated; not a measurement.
{"formula": "CaPdPt2O6", "space_group": "Cmmm", "property": "surface energy and band edges", "of": {"face": "(0 0 1)", "termination": "half a plane of Pt2O2, with CaPdO4 at 1.60 Å beneath it as cut"}, "method": {"name": "r²SCAN on a slab, with HSE06 for the band edges that are marked so", "program": "dft", "known_error": "In our tests on ten faces, ionisation energies were on average 0.4 eV off in HSE06 and 0.8 in r²SCAN, and up to 1.1 and 1.7 too low (MgO), and seven faces' affinities 0.3 and 0.4 eV off on average, and up to 0.9 and 1.2; the surface energy is untested."}, "notes": ["The band edges given are the crystal's own.", "The surface stress is rough: in our test on one face of a metal, it went from 0.8 to 1.9 N/m with the mesh and the thickness.", "The cut leaves half of one plane on each side, and a face that ends in a whole plane can have very different values.", "The cut breaks 16.3 Pt–O (2.01 to 2.04 Å) and 5.4 Ca–O (2.31 Å) bonds per nm², for the two new faces together.", "The slab is bare and stoichiometric. A learned potential (PET-OMat) chose its cut and starting positions, from which r²SCAN relaxed it, with its middle held. A reconstruction may have been missed.", "The values leave out spin–orbit coupling."], "caution": "Some of these results are doubtful; see the notes after them.", "values": {"surface_energy_J_per_m2": 1.93, "ionisation_energy_eV": 6.11, "electron_affinity_eV": 5.46, "ionisation_energy_hse06_eV": 6.31, "electron_affinity_hse06_eV": 4.46, "work_function_eV": 6.17, "gap_at_face_eV": 0.0, "tensile_surface_stress_averaged_over_directions_N_per_m": 0.2, "outer_atoms_move_out_from_slab_middle_A": {"Pt": -0.34, "O": 0.71}}, "structure": {"cell": {"a": 7.23, "b": 10.198, "c": 3.206}, "sites": [["Ca", "2a", 0, 0, 0], ["Pd", "2b", 0.5, 0, 0], ["Pt", "4f", 0.25, 0.25, 0.5], ["O", "4j", 0, 0.1631, 0.5], ["O", "8p", 0.2064, 0.3695, 0]], "relaxed_in": "r²SCAN", "starting_structure": "a guess, made by putting other elements into another crystal's structure, and relaxing or resizing it with learned potentials", "slab": {"atoms": 60, "thickness_A": 19.2, "surface_cell": {"a": 6.25, "b": 6.25, "gamma": 109.3}}}, "ground_state": {"method": "r²SCAN", "program": "dft", "energy_above_hull_meV_per_atom": 0, "magnetic_order": "none"}, "notes_on_the_results": {"notes": ["Relaxing moves O atoms by up to 1.0 Å, so the values are of a face that has rearranged, and may no longer end as it was cut.", "The face has states of its own at the Fermi level. Moments or a larger reconstruction could open a gap and lower the energy.", "HSE06 was run on a mesh that is coarse for a slab with no gap, so its band edges are less sure.", "HSE06 changes the step in potential across the face by 0.6 eV, far more than usual, so its band edges are less sure.", "Another cut of this face, which the learned potential puts about as low or lower, wasn't calculated to the end or failed a check.", "The remaining notes are on the crystal's structure and ground state.", "In our tests on compounds of Rh, Ir, Pd, Pt or Au with oxygen or a halogen, so narrow a gap in r²SCAN was typically 45 to 65% narrower than HSE06's, which may itself be too wide."]}, "run_times": {"this_property": ["The learned potential PET-OMat, first guess at the structure, which DFT may not use (10 atoms): 8 s on 4 vCPUs (Intel Xeon).", "The learned potential PET-OMat, screening and relaxations of candidate slabs, 4 runs (at most 128 atoms): from 51 s (1 face) to 8.6 min (13 faces) on 16 vCPUs, summing to 13 min.", "r²SCAN relaxation in a fixed cell, 8 runs (cell with vacuum): from 50 s (60 atoms, 16 k-points, 5 steps) to 7.7 min (80 atoms, 30 k-points, 6 steps) on 16 vCPUs (Intel Xeon), summing to 19 min.", "r²SCAN single point, 17 runs: from 13 s (10 atoms, 1,701 k-points) to 8.5 min (80 atoms, 56 k-points, cell with vacuum) on 16 vCPUs (Intel Xeon), summing to 34 min.", "r²SCAN single point, 5 runs: from 22 s (10 atoms, 275 k-points) to 65 s (40 atoms, 9 k-points, cell with vacuum) on 4 vCPUs (Intel Xeon), summing to 2.9 min.", "r²SCAN single point with band energies, 2 runs (60 atoms, bands at 13 k-points, cell with vacuum): 34 s (16 k-points) and 5.5 min (81 k-points) on 16 vCPUs (Intel Xeon).", "r²SCAN single point with band energies (10 atoms, 150 k-points, bands at 1 k-point): 14 s on 4 vCPUs (Intel Xeon).", "HSE06 single point with band energies (10 atoms, 150 k-points, bands at 4 k-points): 23 s on 16 vCPUs (Intel Xeon).", "HSE06 single point, 3 runs (cell with vacuum): from 1.9 min (40 atoms, 9 k-points) to 4.4 min (50 atoms, 9 k-points) on 16 vCPUs (Intel Xeon), summing to 10 min.", "Together these used 22 vCPU-hours.", "These runs were for 5 cuts of its faces together."]}}